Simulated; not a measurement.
{"formula": "BaCaMgAs2", "space_group": "Cmc2_1", "property": "band gap", "method": {"name": "HSE06, without phonons or spin–orbit coupling, but for the values that name the coupling", "program": "dft", "known_error": "In our tests on 150 semiconductors to which it gave 1 to 4 eV, HSE06 missed the measured gap by 0.3 eV on average, and was up to about 1 eV too narrow in ionic ones."}, "notes": ["Coordinates of k are in the reciprocal axes of the conventional cell."], "values": {"band_gap_eV": 1.22, "gap_type": "indirect", "valence_top_at": "Γ", "conduction_bottom_at": "zone-boundary point k = (0, 1, 0)", "least_direct_gap_eV": 1.47, "least_direct_gap_at": "zone-boundary point k = (0, 1, 0)", "band_gap_with_spin_orbit_eV": 1.18}, "structure": {"cell": {"a": 4.451, "b": 17.702, "c": 7.095}, "sites": [["Ba", "4a", 0, 0.1983, 0], ["Ca", "4a", 0, 0.0257, 0.2939], ["Mg", "4a", 0, 0.4071, 0.127], ["As", "4a", 0, 0.1631, 0.5312], ["As", "4a", 0, 0.4455, 0.5034]], "relaxed_in": "r²SCAN+rVV10", "starting_structure": "a calculated one from the Open Quantum Materials Database"}, "ground_state": {"method": "r²SCAN+rVV10", "program": "dft", "energy_above_hull_meV_per_atom": 0, "band_gap_eV": 0.97, "magnetic_order": "none"}, "notes_on_the_results": {"notes": ["The gap with spin–orbit coupling is HSE06's, less the 0.04 eV that the coupling takes from the gap in r²SCAN on this structure."]}, "run_times": {"this_property": ["HSE06 single point with band energies (10 atoms, 48 k-points, bands at 1 k-point): 33 s on 16 vCPUs (AMD EPYC).", "r²SCAN single point, 2 runs (10 atoms): 11 s (36 k-points) and 25 s (160 k-points) on 4 vCPUs (AMD EPYC).", "r²SCAN single point with band energies (10 atoms, 120 k-points, bands at 83 k-points): 16 s on 16 vCPUs (AMD EPYC).", "r²SCAN single point with band energies (10 atoms, 120 k-points, bands at 8 k-points): 22 s on 4 vCPUs (AMD EPYC).", "r²SCAN+SOC single point with band energies (10 atoms, 48 k-points, with a search for the band edges over many further k-points): 53 s on 16 vCPUs (AMD EPYC).", "Together these used 31 vCPU-minutes.", "Of these, the runs added for a study of the band edges with spin–orbit coupling (methods run: r²SCAN, r²SCAN+SOC) used 22 vCPU-minutes.", "A calculation may also rest on runs that weren't added for it."]}}